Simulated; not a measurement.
{"reaction": "ZnMe(OSiMe3) → ZnMe + OSiMe3", "what": "Loss of OSiMe3 from methyl(trimethylsiloxo)zinc as a radical, in the gas", "ligands": {"Me": "methyl", "OSiMe3": "trimethylsiloxo"}, "about": "Each species is calculated as one uncharged molecule in vacuum, in its lowest form found, whatever its form in a real solid, liquid or vapour. Molecules are chosen to fill series, and some have never been made.", "series": ["Loss of OSiMe3 from MMe(OSiMe3) as a radical, in the gas", "Loss of X from ZnMeX as a radical, in the gas", "Loss of OSiMe3 from Zn(OSiMe3)Z as a radical, in the gas"], "method": {"program": "The DFT code, in Gaussian basis sets, with all electrons and scalar relativity (X2C).", "structures": "Shapes, conformers and spins were searched with the learned potential OrbMol-v2. The lowest few of each spin were then relaxed in PBE0-D3(BJ), which also gave the harmonic vibrations. That used x2c-TZVPPall on C and H, and the energies' basis on other atoms.", "energies": "Single points on those structures, each with a search for lower electronic states, in x2c-TZVPPall (quadruple zeta from K on) with added diffuse functions, and with no counterpoise correction. Open shells are unrestricted, and so is a singlet where that lowers it. Each species has the spin that is lowest in ωB97M-V, which is the main method. ωB97M(2) is a double hybrid.", "CCSD(T)": "On restricted Hartree–Fock orbitals, in x2c-TZVPPall, plus MP2's change on going to x2c-QZVPPall with added diffuse functions. Hf to Hg instead have cc-pwCVTZ-PP and cc-pwCVQZ-PP, with core potentials. The valence is correlated, with any shells just under it, and the rest is frozen. It isn't extrapolated to a complete basis.", "thermal_terms": "An ideal gas at 1 bar, of rigid rotors with PBE0-D3(BJ)'s unscaled harmonic vibrations. The entropy of modes under about 100 cm⁻¹ is damped by Grimme's formula. Only one conformer counts, so entropies and free energies of floppy molecules are rough. All the methods share these terms, and the spin–orbit shift.", "charges_and_bond_orders": "Intrinsic charges and spin populations come from the DFT code's own form of intrinsic atomic orbitals, and bond orders are Wiberg–Mayer indices in similar orbitals.", "spin_orbit_coupling": "Only degenerate radicals' first-order lowering is counted, from their PBE0 orbitals, or for a free atom from the DFT code's built-in PBE atom."}, "check_against_measurements": "This reaction counts as unchecked, as the check had too few cases like it. On 36 measured main-group bond enthalpies (nearly all to H, halogens or alkyls, and none of them to Ga or In), ωB97M-V is off by a mean of 10 kJ/mol (3.1%), and passes the marks that were set beforehand.", "check_of_the_search": "Of 139 random reactions that were searched again, with 2.5 times the effort and other random starts, 0 of 263 species and 2 of 32 saddles came out over 4 kJ/mol lower. The largest fall in a barrier was 41 kJ/mol (13%). The reaction enthalpies moved by a mean of 0.1 kJ/mol (0.04%). That leaves out 1 whose repeat hadn't ended.", "doubts": ["Some of these results are doubtful; see the notes after them."], "products_less_reactants": {"enthalpy_at_298_K_kJ_per_mol": {"ωB97M-V": 445.3, "PBE0-D3(BJ)": 427.2, "r²SCAN-D4": 428.0, "ωB97M(2)": 457.9, "CCSD(T)": 470.9}, "agreement": "The 5 values agree on its sign. They span 44 kJ/mol, or 10% of ωB97M-V's.", "its_parts_kJ_per_mol": {"ωB97M-V electronic energy": 455.7, "spin–orbit shift": -0.7, "PBE0-D3(BJ) zero-point energy": -10.2, "heating to 298 K": 0.6}, "PBE0-D3(BJ)_entropy_at_298_K_J_per_mol_K": 151, "ωB97M-V_Gibbs_energy_at_1_bar_kJ_per_mol": {"298 K": 400, "500 K": 367, "700 K": 334}, "D3(BJ)_dispersion's_part_of_PBE0's_value_kJ_per_mol": 7.2}, "the_broken_bond_in_PBE0-D3(BJ)": {"ligand": "OSiMe3", "distances_Å": {"Zn–O": 1.755}, "bond_order": 0.38, "relaxed_force_constant_N_per_m": 358, "ligand's_intrinsic_charge_e": -0.78, "ligand's_Bader_charge_e": -0.67, "electronic_energy_to_part_the_unrelaxed_fragments_kJ_per_mol": 449, "their_relaxation_afterwards_kJ_per_mol": {"the rest": -6, "the ligand": -6}}, "ceilings_on_the_rate": {"method": "A rough ceiling, as no path was searched: the equilibrium constant, times the rate at which the two products would rejoin if every collision of hard spheres 5 Å across did so, and at most kT/h. A barrier to rejoining, a change of spin or the need to line up makes the real rate lower, perhaps by powers of ten. It's the forward rate alone, in the high-pressure limit, so a small molecule at a reactor's pressure can be far slower, and a surface far faster. The rates aren't checked against measurements, and an error of 10 kJ/mol changes one 8-fold at 300 °C. The methods share their entropies, whose error can be tenfold too, and isn't in the spread.", "200 °C": {"log10_of_the_rate_per_s": {"ωB97M-V": -31.3, "PBE0-D3(BJ)": -29.2, "r²SCAN-D4": -29.3, "ωB97M(2)": -32.6, "CCSD(T)": -34.1}, "spread_across_methods_in_powers_of_ten": 4.8, "in_ωB97M-V": {"set_by": "the products' parting", "ΔH_kJ_per_mol": 444, "log10_of_the_prefactor_of_exp(−ΔH/RT)_per_s": 17.8}}, "300 °C": {"log10_of_the_rate_per_s": {"ωB97M-V": -22.6, "PBE0-D3(BJ)": -21.0, "r²SCAN-D4": -21.0, "ωB97M(2)": -23.8, "CCSD(T)": -25.0}, "spread_across_methods_in_powers_of_ten": 4.0, "in_ωB97M-V": {"set_by": "the products' parting", "ΔH_kJ_per_mol": 443, "log10_of_the_prefactor_of_exp(−ΔH/RT)_per_s": 17.7}}, "400 °C": {"log10_of_the_rate_per_s": {"ωB97M-V": -16.6, "PBE0-D3(BJ)": -15.1, "r²SCAN-D4": -15.2, "ωB97M(2)": -17.5, "CCSD(T)": -18.5}, "spread_across_methods_in_powers_of_ten": 3.4, "in_ωB97M-V": {"set_by": "the products' parting", "ΔH_kJ_per_mol": 442, "log10_of_the_prefactor_of_exp(−ΔH/RT)_per_s": 17.7}}}, "species": [{"species": "ZnMe(OSiMe3)", "name": "methyl(trimethylsiloxo)zinc", "formula": "C4H12OSiZn", "spin": "singlet", "starts_relaxed": {"by the learned potential": 32, "by DFT, until clearly higher": 2}, "in_PBE0-D3(BJ)": {"bonds_to_the_centre": [{"ligand": "Me", "count": 1, "distances_Å": {"Zn–C": 1.902}, "bond_order": 0.69, "relaxed_force_constant_N_per_m": 248, "ligand's_intrinsic_charge_e": -0.51}, {"ligand": "OSiMe3", "count": 1, "distances_Å": {"Zn–O": 1.755}, "bond_order": 0.38, "relaxed_force_constant_N_per_m": 358, "ligand's_intrinsic_charge_e": -0.78}], "angles_degrees": {"C–Zn–O": [178]}, "centre's_charge_e": {"intrinsic": 1.29, "Bader": 1.0}, "dipole_moment_D": 1.54, "highest_filled_level_eV": -7.54, "orbital_gap_eV": 6.95, "zero_point_energy_kJ_per_mol": 395.3, "entropy_at_298_K_J_per_mol_K": 471, "strongest_harmonic_infrared_bands_[cm⁻¹,km/mol]": [[723, 53], [758, 58], [853, 241], [1026, 610], [1270, 131]], "atoms_Å": "Zn 0.000 0.000 0.000; C 1.704 0.745 0.397; H 2.379 -0.021 0.781; H 1.614 1.531 1.148; H 2.152 1.179 -0.499; C -4.243 -1.569 -0.782; Si -2.538 -1.266 -1.485; C -1.836 -2.875 -2.141; C -2.652 -0.036 -2.895; O -1.591 -0.680 -0.294; H -4.676 -0.642 -0.398; H -4.201 -2.284 0.043; H -4.920 -1.969 -1.540; H -2.476 -3.300 -2.919; H -1.744 -3.614 -1.342; H -0.844 -2.726 -2.576; H -1.670 0.149 -3.340; H -3.309 -0.401 -3.689; H -3.049 0.921 -2.548"}}, {"species": "ZnMe", "name": "methylzinc", "formula": "CH3Zn", "spin": "doublet", "⟨S²⟩_in_ωB97M-V": 0.756, "starts_relaxed": {"by the learned potential": 16, "by DFT, until clearly higher": 3}, "in_PBE0-D3(BJ)": {"bonds_to_the_centre": [{"ligand": "Me", "count": 1, "distances_Å": {"Zn–C": 2.005}, "bond_order": 0.64, "relaxed_force_constant_N_per_m": 138, "ligand's_intrinsic_charge_e": -0.57}], "centre's_charge_e": {"intrinsic": 0.57, "Bader": 0.32}, "centre's_intrinsic_spin_population": 0.57, "dipole_moment_D": 0.25, "highest_filled_level_eV": -5.12, "orbital_gap_eV": 2.98, "zero_point_energy_kJ_per_mol": 89.6, "entropy_at_298_K_J_per_mol_K": 254, "strongest_harmonic_infrared_bands_[cm⁻¹,km/mol]": [[452, 9], [1099, 5], [1432, 8], [3048, 14], [3156, 14]], "atoms_Å": "Zn 0.000 0.000 0.000; C -0.576 1.167 -1.526; H -1.552 1.592 -1.293; H -0.636 0.559 -2.429; H 0.159 1.962 -1.656"}}, {"species": "OSiMe3", "name": "trimethylsiloxyl radical", "formula": "C3H9OSi", "smiles": "C[Si](C)(C)[O]", "spin": "doublet", "⟨S²⟩_in_ωB97M-V": 0.754}], "notes_on_the_results": {"doubts": ["ωB97M-V's reaction energy is 26 kJ/mol below CCSD(T)'s 481 (both electronic), so the main value is unsure."]}, "run_times": ["search over shapes, conformers and spins, with the learned potential OrbMol-v2, 3 runs (5 to 19 atoms): 18 to 97 s each on 4 vCPUs (AMD EPYC, Intel Xeon).", "PBE0-D3(BJ) relaxations and vibrations, in the DFT code (19 atoms): 234 s on 8 vCPUs (AMD EPYC).", "single points in four functionals, with PBE0's charges and bond orders, in the DFT code (19 atoms): 110 s on 8 vCPUs (AMD EPYC).", "PBE0-D3(BJ) relaxations and vibrations, in the DFT code, 2 runs (5 to 14 atoms): 45 to 65 s each on 4 vCPUs (AMD EPYC).", "single points in four functionals, with PBE0's charges and bond orders, in the DFT code, 2 runs (5 to 14 atoms): 32 to 90 s each on 4 vCPUs (AMD EPYC).", "CCSD(T) in a triple-zeta basis, and MP2 in a quadruple-zeta one, in the DFT code, 2 runs (14 to 19 atoms): 172 to 584 s each on 16 vCPUs (AMD EPYC).", "CCSD(T) in a triple-zeta basis, and MP2 in a quadruple-zeta one, in the DFT code (5 atoms): 20 s on 4 vCPUs (AMD EPYC).", "PBE0-D3(BJ) single points of the two unrelaxed fragments, in the DFT code (14 atoms): 16 s on 4 vCPUs (AMD EPYC)."]}